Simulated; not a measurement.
{"property": "core-level binding energies and their shifts (XPS)", "surface": "hydroxylated monoclinic HfO₂(-111), with 2.3 terminal OH and 2.3 bridging OH per nm²", "species": "Mo(CO)6 (hexacarbonylmolybdenum), adsorbed whole. 3 of its O are each bonded to 1 Hf of the surface; 1 of its C is bonded to 1 O of the surface. It accepts 1 hydrogen bond. Within the slab 1 O–H bond opened and 1 O–H bond formed.", "structure_from": "r²SCAN+rVV10 in our DFT code relaxed it, after a search with a learned potential. It's the lowest structure found in which the adsorbate stays whole, and its reactions, which may lead lower, weren't searched for. In that functional it lies at -1.20 eV from the clean slab and the free adsorbate.", "series": ["Core levels after adsorption of the metal carbonyls on hydroxylated monoclinic HfO₂(-111), with 2.3 terminal OH and 2.3 bridging OH per nm², changing the metal", "Core levels after adsorption of compounds of Mo on hydroxylated monoclinic HfO₂(-111), with 2.3 terminal OH and 2.3 bridging OH per nm², changing the ligands", "Core levels after adsorption of Mo(CO)6 on hydroxylated crystalline oxides, changing the oxide", "Core levels after adsorption of Mo(CO)6 on hydroxylated HfO₂, changing its form and face", "Core levels after adsorption of Mo(CO)6 on the metals, nitrides and oxides that meet in selective deposition, changing the surface", "Core levels after adsorption of Mo(CO)6 on monoclinic HfO₂(-111), changing how the surface is ended"], "slab": "The slab was cut from the bulk crystal, with 3 trilayers, of which the lowest is held. Water was split on it, at places that were sought with the learned potential PET-MAD and ranked in r²SCAN+rVV10. Its back has the same ending, which is held too. Here its cell has 12 H, 84 O, 36 Hf, Mo and 6 C in all, on 1.31 nm², which makes 0.76 of the added species per nm². A terminal OH can lean over to bridge two Hf at almost no change of energy, so an adsorbate can move it. On the like face of ZrO₂ every OH is bridging.", "definition": "A binding energy is the energy that takes one electron out of that atom's core shell, with the other electrons relaxed and the nuclei held, as in the main line of an X-ray photoelectron spectrum (XPS). It counts from the clean face's vacuum level, with the substrate's own lines held where they are on the clean face, as spectra are aligned in practice. A measured spectrum counts from the sample's Fermi level, and so lies several eV lower, so it's the distances between the lines here, the substrate's included, that compare with one. A shift is this line less the other, so that a positive one is a higher binding energy. Its initial-state part is the change in the depth of the shell's Kohn–Sham level without a hole, and its final-state part is the rest, which is negative where the hole is better screened. Satellites, multiplets and vibrations are left out.", "method": "Plane-wave PAW DFT in VASP 6.6.1, in r²SCAN, HSE06 and PBEsol, all on that one structure, with a cutoff of 450 eV, real-space projectors, Gaussian smearing of 0.05 eV, the Γ point, and the Coulomb kernel cut off across the vacuum. The PAW files are H, O, Hf_sv_GW, Mo_sv and C. Each energy is the difference of two self-consistent total energies, with and without the hole (ΔSCF). The hole is spherical and has no spin, and the rest of the core is frozen. The runs have no spin. The electron leaves the slab. Our own classical correction turns the thin slab, with a hole in every cell, into a thick solid with one hole. It treats the hole as a charge in a layered dielectric (after Komsa and Pasquarello, Phys. Rev. Lett. 110, 095505, 2013), whose permittivity is the slab's own answer to a field in r²SCAN. With a hole the bands' fillings are held, with few or no empty bands, so VASP's warnings of too few bands and of their order are expected. The energy is minimised until a step gains under 3 meV, or for at most 16 steps (twice, if those still gain over 30), in PBEsol from the ground state's orbitals, and then in each other functional from the last one's. That aims at the state which grows out of the ground state, though where the hole pulls an empty level down, electrons can drift into it. Charges are Bader's, from critic2, and count the hole's own. They're only a rough guide to a shift, since a hole makes its atom's basin swell, and the border between two atoms of one element moves easily. So a species' gain of Bader electrons overstates what the hole draws from the slab, most of all where its atom is bonded to the surface. A bond here is a distance within about 0.4 Å of the sum of two covalent radii.", "scale": "", "known_errors": "Our lab check was on OH, water and small molecules on oxides, half of them on TiO₂. r²SCAN missed 14 measured shifts between two lines of one element in one sample by 0.30 eV on average, or 11% of their mean size (HSE06 by 0.31 eV and PBEsol by 0.29 eV), and by 1.1 at most, and had the right sign in 14 of the 14 of 0.2 eV or more. It missed 4 distances between lines of unlike elements by 0.34 eV on average, or 0.16% (HSE06 by 0.26 eV and PBEsol by 0.53 eV), and by 0.5 at most. That met our own marks. It had no case like this one, with such a species on this sort of substrate, so these values' errors may be larger. A transition metal's own line in a compound is less sure: r²SCAN missed 6 measured shifts of Ti, Cr, Fe and Co between gases by 0.45 eV on average, or 18% (HSE06 by 0.30 eV). The scale of Mo and Hf is set in a metallic crystal, and carries over to other materials less well. On such scales r²SCAN's binding energies of gases were off from measurements by -0.1 to +0.1 eV for Sn, -1.2 to -0.3 eV for Ti, -1.1 to -0.3 eV for Cr, +0.3 to +0.4 eV for Fe and +0.2 to +0.9 eV for Co (at most 0.3%), and no other element was tested. A distance between such a line and another element's has that error too, and shifts between like compounds should be surer. On the molecules by which we chose the PAW files, r²SCAN's shifts differed on average from those of all-electron PySCF, whose whole core relaxes, by 0.17 eV for Mo (3%; 4 molecules; 0.04 eV in the final-state part alone), 0.03 eV for O (2%; 8 molecules; 0.05 eV in the final-state part alone), 0.05 eV for C (1%; 10 molecules; 0.03 eV in the final-state part alone) and 0.04 eV for Hf (2%; 3 molecules; 0.25 eV in the final-state part alone). In tests on a few insulators and semiconductors, a line moved by 0.03 eV on average and 0.16 at most with the holes twice as far apart, at the same coverage (21 holes, in PBEsol); by 0.03 eV on average and 0.10 at most with a thicker slab (9 holes, in PBEsol); by 0.01 eV on average and 0.08 at most with a finer k-mesh (15 holes, in PBEsol); by 0.03 eV on average and 0.13 at most with a cutoff of 600 eV and exact projectors (9 holes, in r²SCAN). Between our thin slabs of one compound, the distance of the substrate's own lines from each other varies by up to about 0.4 eV (0.7 in SrTiO₃). No shift of a surface species from a free molecule was checked against measurements, and such a one also has the error of the face's vacuum level. The lines are for this coverage, and include the field of the species in the other cells. In three PBEsol tests outside metals, a quarter of the coverage moved a line by 0.14 to 0.37 eV, or 14 to 27% of the species' change to the vacuum level. A line also depends on its structure: bonds 0.02 Å shorter moved one molecule's Hf 4f by 0.22 eV.", "substrate": {"about": "Its own lines are of a hole on one atom near the clean slab's middle, which is only 5 Å under its outermost atoms, moved by their initial-state shifts to the mean of that element's atoms there.", "binding_energy_eV": {"Hf 4f7/2": {"r²SCAN": 21.33, "HSE06": 21.31, "PBEsol": 20.97}, "O 1s": {"r²SCAN": 535.2, "HSE06": 535.2, "PBEsol": 535.35}}, "standard_deviation_of_those_atoms'_levels_in_r²SCAN_eV": {"Hf": 0.05, "O": 0.21}, "electronic_permittivity_in_the_slab's_middle_in_r²SCAN": 4.5, "change_of_the_vacuum_level_from_the_clean_face's_in_r²SCAN_eV": 0.35}, "lines": [{"line": "Mo 3d5/2", "atom": "Mo1", "which_is": "Mo in Mo(CO)6, bonded to 6 C", "atoms_like_it_with_itself": 1, "bond_lengths_ang": {"C": [1.99, 2.01, 2.03, 2.04, 2.09, 2.21]}, "height_over_the_clean_face's_outermost_heavy_atom_ang": 2.1, "binding_energy_eV": {"r²SCAN": 233.25, "HSE06": 233.31, "PBEsol": 233.13}, "shifts": [{"from": "free Mo(CO)6's Mo bonded to 6 C", "eV": {"r²SCAN": -1.6, "HSE06": -1.53, "PBEsol": -1.66}, "initial-state_part_in_r²SCAN_eV": -0.49, "final-state_part_in_r²SCAN_eV": -1.11}], "in_r²SCAN": {"bader_charge_without_and_with_the_hole_e": [1.42, 1.11], "species'_gain_of_bader_electrons_with_the_hole": 0.16, "correction_for_the_hole's_images_already_included_eV": 2.87}}, {"line": "O 1s", "atom": "O2", "which_is": "O in Mo(CO)6, bonded to C, and to Hf of the surface", "atoms_like_it_with_itself": 1, "bond_lengths_ang": {"C": [1.28], "surface Hf": [2.22]}, "height_over_the_clean_face's_outermost_heavy_atom_ang": 0.6, "binding_energy_eV": {"r²SCAN": 536.5, "HSE06": 536.48, "PBEsol": 536.56}, "shifts": [{"from": "the substrate's own line", "eV": {"r²SCAN": 1.29, "HSE06": 1.29, "PBEsol": 1.21}, "initial-state_part_in_r²SCAN_eV": 0.78, "final-state_part_in_r²SCAN_eV": 0.51}, {"from": "free Mo(CO)6's O bonded to C", "eV": {"r²SCAN": -3.29, "HSE06": -3.31, "PBEsol": -3.24}, "initial-state_part_in_r²SCAN_eV": -2.14, "final-state_part_in_r²SCAN_eV": -1.15}], "in_r²SCAN": {"bader_charge_without_and_with_the_hole_e": [-1.24, -0.74], "species'_gain_of_bader_electrons_with_the_hole": 0.26, "correction_for_the_hole's_images_already_included_eV": 2.7}}, {"line": "O 1s", "atom": "O3", "which_is": "O in Mo(CO)6, bonded to C, and to Hf of the surface", "atoms_like_it_with_itself": 2, "bond_lengths_ang": {"C": [1.17], "surface Hf": [2.52]}, "height_over_the_clean_face's_outermost_heavy_atom_ang": 0.7, "binding_energy_eV": {"r²SCAN": 538.21, "HSE06": 538.18, "PBEsol": 538.17}, "shifts": [{"from": "the substrate's own line", "eV": {"r²SCAN": 3.0, "HSE06": 2.99, "PBEsol": 2.83}, "initial-state_part_in_r²SCAN_eV": 2.6, "final-state_part_in_r²SCAN_eV": 0.4}, {"from": "free Mo(CO)6's O bonded to C", "eV": {"r²SCAN": -1.58, "HSE06": -1.61, "PBEsol": -1.62}, "initial-state_part_in_r²SCAN_eV": -0.32, "final-state_part_in_r²SCAN_eV": -1.26}], "in_r²SCAN": {"bader_charge_without_and_with_the_hole_e": [-1.24, -0.76], "species'_gain_of_bader_electrons_with_the_hole": 0.15, "range_of_the_like_atoms'_initial-state_shifts_from_this_one_eV": [0.0, 0.09], "correction_for_the_hole's_images_already_included_eV": 2.81}}, {"line": "C 1s", "atom": "C4", "which_is": "C in Mo(CO)6, bonded to O and Mo, and to O of the surface", "atoms_like_it_with_itself": 1, "bond_lengths_ang": {"O": [1.28], "Mo": [2.21], "surface O": [1.32]}, "height_over_the_clean_face's_outermost_heavy_atom_ang": 0.5, "doubt": "Its energy was slow to settle, probably as electrons drifted into a level that the hole pulls down. So every functional's value may include some or all of that transfer, and a measured line may be split, or lie higher. ", "binding_energy_eV": {"r²SCAN": 292.17, "HSE06": 292.47, "PBEsol": 292.16}, "shifts": [{"from": "free Mo(CO)6's C bonded to O and Mo", "eV": {"r²SCAN": -1.23, "HSE06": -1.29, "PBEsol": -1.24}, "initial-state_part_in_r²SCAN_eV": 0.11, "final-state_part_in_r²SCAN_eV": -1.34}], "in_r²SCAN": {"bader_charge_without_and_with_the_hole_e": [1.22, 0.38], "species'_gain_of_bader_electrons_with_the_hole": 0.71, "correction_for_the_hole's_images_already_included_eV": 2.76}}, {"line": "O 1s", "atom": "O5", "which_is": "O in Mo(CO)6, bonded to C", "atoms_like_it_with_itself": 1, "bond_lengths_ang": {"C": [1.14]}, "height_over_the_clean_face's_outermost_heavy_atom_ang": 4.5, "binding_energy_eV": {"r²SCAN": 538.0, "HSE06": 538.03, "PBEsol": 537.97}, "shifts": [{"from": "the substrate's own line", "eV": {"r²SCAN": 2.79, "HSE06": 2.83, "PBEsol": 2.63}, "initial-state_part_in_r²SCAN_eV": 2.2, "final-state_part_in_r²SCAN_eV": 0.59}, {"from": "free Mo(CO)6's O bonded to C", "eV": {"r²SCAN": -1.79, "HSE06": -1.77, "PBEsol": -1.82}, "initial-state_part_in_r²SCAN_eV": -0.72, "final-state_part_in_r²SCAN_eV": -1.07}], "in_r²SCAN": {"bader_charge_without_and_with_the_hole_e": [-1.15, -0.69], "species'_gain_of_bader_electrons_with_the_hole": 0.16, "correction_for_the_hole's_images_already_included_eV": 2.97}}, {"line": "O 1s", "atom": "O6", "which_is": "O in Mo(CO)6, bonded to C", "atoms_like_it_with_itself": 2, "bond_lengths_ang": {"C": [1.15]}, "hydrogen_bonds": ["accepted from O, 2.09 Å from the H"], "height_over_the_clean_face's_outermost_heavy_atom_ang": 2.3, "binding_energy_eV": {"r²SCAN": 538.38, "HSE06": 538.41, "PBEsol": 538.33}, "shifts": [{"from": "the substrate's own line", "eV": {"r²SCAN": 3.17, "HSE06": 3.21, "PBEsol": 2.98}, "initial-state_part_in_r²SCAN_eV": 2.65, "final-state_part_in_r²SCAN_eV": 0.52}, {"from": "free Mo(CO)6's O bonded to C", "eV": {"r²SCAN": -1.41, "HSE06": -1.39, "PBEsol": -1.46}, "initial-state_part_in_r²SCAN_eV": -0.27, "final-state_part_in_r²SCAN_eV": -1.14}], "in_r²SCAN": {"bader_charge_without_and_with_the_hole_e": [-1.19, -0.71], "species'_gain_of_bader_electrons_with_the_hole": 0.15, "correction_for_the_hole's_images_already_included_eV": 2.88}}, {"line": "C 1s", "atom": "C7", "which_is": "C in Mo(CO)6, bonded to O and Mo", "atoms_like_it_with_itself": 5, "bond_lengths_ang": {"O": [1.17], "Mo": [1.99]}, "height_over_the_clean_face's_outermost_heavy_atom_ang": 1.1, "binding_energy_eV": {"r²SCAN": 291.66, "HSE06": 292.03, "PBEsol": 291.64}, "shifts": [{"from": "free Mo(CO)6's C bonded to O and Mo", "eV": {"r²SCAN": -1.74, "HSE06": -1.73, "PBEsol": -1.76}, "initial-state_part_in_r²SCAN_eV": -0.23, "final-state_part_in_r²SCAN_eV": -1.51}], "in_r²SCAN": {"bader_charge_without_and_with_the_hole_e": [0.79, 0.22], "species'_gain_of_bader_electrons_with_the_hole": 0.18, "range_of_the_like_atoms'_initial-state_shifts_from_this_one_eV": [-0.43, 0.1], "correction_for_the_hole's_images_already_included_eV": 2.87}}, {"line": "Hf 4f7/2", "atom": "Hf8", "which_is": "surface Hf bonded to 6 O, and to O of the species", "atoms_like_it_with_itself": 3, "bond_lengths_ang": {"O": [2.06, 2.07, 2.12, 2.15, 2.2, 2.29], "species O": [2.22]}, "height_over_the_clean_face's_outermost_heavy_atom_ang": -1.6, "binding_energy_eV": {"r²SCAN": 21.41, "HSE06": 21.41, "PBEsol": 21.04}, "shifts": [{"from": "the substrate's own line", "eV": {"r²SCAN": 0.08, "HSE06": 0.1, "PBEsol": 0.07}, "initial-state_part_in_r²SCAN_eV": 0.06, "final-state_part_in_r²SCAN_eV": 0.02}], "in_r²SCAN": {"bader_charge_without_and_with_the_hole_e": [2.66, 2.78], "range_of_the_like_atoms'_initial-state_shifts_from_this_one_eV": [-0.01, 0.14], "correction_for_the_hole's_images_already_included_eV": 2.5}}, {"line": "O 1s", "atom": "O9", "which_is": "surface O bonded to 2 Hf, and to C of the species", "atoms_like_it_with_itself": 1, "bond_lengths_ang": {"Hf": [2.11, 2.29], "species C": [1.32]}, "height_over_the_clean_face's_outermost_heavy_atom_ang": -0.7, "binding_energy_eV": {"r²SCAN": 536.69, "HSE06": 536.67, "PBEsol": 536.77}, "shifts": [{"from": "the substrate's own line", "eV": {"r²SCAN": 1.49, "HSE06": 1.47, "PBEsol": 1.42}, "initial-state_part_in_r²SCAN_eV": 1.02, "final-state_part_in_r²SCAN_eV": 0.47}], "in_r²SCAN": {"bader_charge_without_and_with_the_hole_e": [-1.3, -0.78], "correction_for_the_hole's_images_already_included_eV": 2.63}}, {"line": "O 1s", "atom": "O10", "which_is": "surface O bonded to 2 H and Hf", "atoms_like_it_with_itself": 1, "bond_lengths_ang": {"H": [0.97, 0.97], "Hf": [2.26]}, "hydrogen_bonds": ["donated to O, 2.09 Å from the H"], "height_over_the_clean_face's_outermost_heavy_atom_ang": 0.2, "binding_energy_eV": {"r²SCAN": 539.54, "HSE06": 539.56, "PBEsol": 539.38}, "shifts": [{"from": "the substrate's own line", "eV": {"r²SCAN": 4.34, "HSE06": 4.37, "PBEsol": 4.03}, "initial-state_part_in_r²SCAN_eV": 2.32, "final-state_part_in_r²SCAN_eV": 2.02}], "in_r²SCAN": {"bader_charge_without_and_with_the_hole_e": [-1.31, -0.9], "correction_for_the_hole's_images_already_included_eV": 2.63}}], "agreement_of_the_functionals": {"shifts_whose_sign_they_agree_on": 13, "shifts_whose_sign_they_disagree_on": 0, "other_shifts_within_0.1_eV_of_zero_in_one_or_more": 1, "their_mean_span": "0.11 eV, or 6% of the shifts' mean size"}, "clean_face's_top_atoms'_binding_energies_in_r²SCAN_eV": ["O bonded to H and Hf, 0.0 Å deep: 535.96", "Hf bonded to 7 O, 1.9 Å deep: 21.28", "Hf bonded to 7 O, 2.2 Å deep: 21.59", "O bonded to H and 2 Hf, 0.6 Å deep: 536.22", "O bonded to 3 Hf, 1.3 Å deep: 534.75", "O bonded to 3 Hf, 1.2 Å deep: 535.15", "Hf bonded to 6 O, 1.9 Å deep: 21.52", "O bonded to 4 Hf, 2.8 Å deep: 535.51", "O bonded to 3 Hf, 2.0 Å deep: 534.75", "O bonded to 3 Hf, 1.7 Å deep: 535.11", "O bonded to 3 Hf, 3.2 Å deep: 535.19"], "structure": {"about": "In Å, with z along the outward normal. The atoms with lines are numbered, and the rest of the species and the slab's nearest atoms follow.", "cell_ang": [[11.87, 0.0, 0.0], [-4.945, 11.033, 0.0], [0.0, 0.0, 26.0]], "atoms": ["Mo1 0.00 0.00 0.00", "O2 -1.85 2.06 -1.54", "O3 2.42 -1.43 -1.45", "C4 -0.81 1.32 -1.58", "O5 0.79 -1.92 2.42", "O6 2.01 2.45 0.19", "C7 1.49 -0.88 -0.99", "Hf8 -2.13 2.28 -3.73", "O9 -0.25 1.37 -2.78", "O10 0.95 4.17 -1.92", "C -1.43 0.82 1.28", "O -2.19 1.24 2.01", "C 0.52 -1.22 1.55", "C 1.30 1.54 0.25", "C -1.35 -1.18 -0.90", "O -2.14 -1.71 -1.56", "H 0.10 3.81 -1.62", "H 1.64 3.78 -1.38", "O -1.05 1.38 -5.25", "O -0.78 3.85 -3.91", "Hf 0.69 0.41 -4.42", "O -3.89 2.31 -4.90", "O -3.01 0.33 -3.53", "O -3.19 4.15 -3.30", "Hf 1.18 4.39 -4.16", "Hf -2.60 -1.71 -3.99", "Hf 3.51 -1.43 -3.72", "H 1.04 -3.66 -1.61", "O 3.15 4.02 -3.40", "O 2.45 0.48 -3.35", "O -0.56 -1.15 -3.92", "O 2.58 -3.39 -3.50", "O -3.84 -3.29 -3.30", "O 1.61 2.44 -4.79", "O 0.09 6.21 -3.89", "H -4.54 0.10 -1.55", "O 0.24 -3.60 -2.14", "O -1.49 -3.53 -4.10", "O 5.23 -2.21 -2.74", "Hf -5.09 0.69 -4.03"]}, "run_times": ["the ground state of a slab in VASP, in PBEsol and then r²SCAN and then HSE06, with its answer to a field (139 atoms): 4,306 s on 16 vCPUs (AMD EPYC).", "a core hole of a slab in VASP, in PBEsol and then r²SCAN and then HSE06, 10 runs (139 atoms): 2,015 to 3,738 s each on 16 vCPUs (AMD EPYC, Intel Xeon)."]}